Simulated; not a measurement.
{"formula": "C14H18Br2N2Pd", "space_group": "P-1", "property": "orbital make-up of the electronic states", "method": {"name": "r²SCAN+rVV10, with Löwdin's projections of the states", "program": "our DFT code", "known_error": "In our tests on 61 crystals, our DFT code and VASP agreed within 0.05 eV on a centre and 1 point on a share nine times in ten, but another choice of orbitals often changes a share by 10 to 60% of itself, and typically moves a centre by 0.1 eV, or by 0.3 for an early metal's d and 0.7 for a metal's p."}, "notes": ["Our DFT code projects the states on free atoms' orbitals, made orthogonal by Löwdin's method, and our own script averages over energy, so counts and shares are approximate.", "A shell's centre is the mean energy of the middle 80% of its filled states, over all its element's atoms, and its marks are the means around their 10% and 90% points. Its count includes its share of the bonds, so a formally empty shell has one too.", "Energies are from the valence-band top, and states are counted down to −12 eV. A shell may have gaps between its marks, so its centre is a mean and needn't be a level. Weight in a distant band can pull a mark far out, and the centre too.", "The shares of the highest filled and the lowest empty state are means over any states that are degenerate with them. Those within 0.3 eV can differ, since a flatter band nearby can outweigh that state.", "The rest of the states lies in shells that aren't named, such as most elements' outer s, or in no orbital, as between the atoms. Most metals' empty p shells aren't projected on, so their neighbours' counts and shares take in part of that weight.", "These states are calculated without spin–orbit coupling, which would split Br 4p.", "The remaining notes are on the crystal's structure and ground state.", "In a crystal of molecules, the gap in r²SCAN+rVV10 was typically 35 to 45% narrower than by G₀W₀ in our tests."], "caution": "Some of these results are doubtful; see the notes after them.", "structure": {"cell": {"a": 7.48, "b": 7.888, "c": 7.794, "alpha": 112.85, "beta": 114.56, "gamma": 94.99}, "sites": [["N", "2i", 0.1104, 0.267, 0.2547], ["H", "2i", 0.0446, 0.7054, 0.3774], ["H", "2i", 0.1275, 0.7098, 0.1075], ["H", "2i", 0.2047, 0.5167, 0.9723], ["H", "2i", 0.2372, 0.0331, 0.4449], ["H", "2i", 0.2845, 0.7501, 1.0015], ["H", "2i", 0.3479, 0.78, 0.7245], ["H", "2i", 0.3882, 0.071, 0.3314], ["H", "2i", 0.4882, 0.5145, 0.7632], ["H", "2i", 0.4908, 0.1942, 0.6127], ["Pd", "1a", 0, 0, 0], ["C", "2i", 0.0285, 0.408, 0.232], ["C", "2i", 0.114, 0.5949, 0.3993], ["C", "2i", 0.1577, 0.6443, 0.9744], ["C", "2i", 0.2709, 0.3031, 0.4426], ["C", "2i", 0.2808, 0.6353, 0.592], ["C", "2i", 0.3522, 0.1412, 0.4594], ["C", "2i", 0.358, 0.4873, 0.6142], ["Br", "2i", 0.2172, 0.1107, 0.8748]], "relaxed_in": "r²SCAN+rVV10", "starting_structure": "a measured one from the Crystallography Open Database"}, "values": {"filled_shells": {"N 2p": {"electrons_per_atom": 3.6, "centre_eV": -5.39, "lower_mark_eV": -10.6, "upper_mark_eV": -2.0}, "H 1s": {"electrons_per_atom": 0.7, "centre_eV": -5.31, "lower_mark_eV": -9.1, "upper_mark_eV": -3.3}, "Pd 4d": {"electrons_per_atom": 8.8, "centre_eV": -1.5, "lower_mark_eV": -4.3, "upper_mark_eV": -0.2}, "C 2p": {"electrons_per_atom": 2.8, "centre_eV": -4.99, "lower_mark_eV": -8.7, "upper_mark_eV": -1.6}, "Br 4p": {"electrons_per_atom": 5.5, "centre_eV": -1.36, "lower_mark_eV": -3.2, "upper_mark_eV": -0.2}}, "shares_within_0.3_eV_of_the_valence_band_top_percent": {"Pd 4d": 51, "Br 4p": 42, "C 2p": 2, "N 2p": 1, "H 1s": 1, "the rest": 4}, "shares_within_0.3_eV_of_the_conduction_band_bottom_percent": {"Pd 4d": 42, "Br 4p": 28, "N 2p": 14, "C 2p": 4, "H 1s": 1, "the rest": 12}, "shares_of_the_highest_filled_state_percent": {"Br 4p": 57, "Pd 4d": 41, "C 2p": 1, "the rest": 1}, "shares_of_the_lowest_empty_state_percent": {"Pd 4d": 42, "Br 4p": 28, "N 2p": 13, "C 2p": 3, "H 1s": 1, "the rest": 13}}, "ground_state": {"method": "r²SCAN+rVV10", "program": "our DFT code", "energy_above_hull_meV_per_atom": 140, "magnetic_order": "none"}, "notes_on_the_results": {"notes": ["What a shell has below the lowest energy that is counted, as in the 2s bands of N, O and F, is left out, so its count can be short. That limit may run through a band here, so the marks and centres of N 2p may depend on it."]}, "run_times": {"this_property": ["Our DFT code, r²SCAN+rVV10 single point with density of states (37 atoms, 4×4×4 k-mesh, 648-point k-mesh for the density of states): 74 s on 16 vCPUs (AMD EPYC)."]}}